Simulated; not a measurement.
{"formula": "SiAs4Se8", "space_group": "F-43m", "property": "point defect", "of": {"defect": "P on Si's site"}, "method": {"name": "r²SCAN+rVV10 supercell at one k-point, searched from several starting structures in PBEsol, corrected for its size, and set against HSE06's band edges", "program": "VASP 6.6.1, with our DFT code for the band edges and the permittivity, and pydefect 0.10.1 for the correction"}, "notes": ["Charges from +1 to −1 were calculated, in a supercell of 52 atoms whose images lie 10.9 Å apart. There, at one mean-value k-point, away from Γ, VASP relaxed nine defect structures with PBEsol, and then, with r²SCAN+rVV10, the best at each charge that the defect held. A relaxation stops, often at its first step in the second functional, once it is predicted to gain under 4 meV more in the first or 8 meV in the second, and that gain is counted. One that runs out of steps may have up to 50 meV left. The size correction (after Kumagai and Oba) uses a static permittivity of 28.", "Only the nearest neighbours are listed, so longer bonds may be left out."], "caution": "Some of these results are doubtful; see the notes after them.", "structure": {"cell": {"a": 10.911}, "sites": [["Si", "4a", 0, 0, 0], ["As", "16e", 0.3853, 0.3853, 0.3853], ["Se", "16e", 0.1207, 0.1207, 0.1207], ["Se", "16e", 0.6193, 0.6193, 0.6193]], "relaxed_in": "r²SCAN+rVV10", "starting_structure": "a calculated one from the Open Quantum Materials Database"}, "values": {"host_band_gap_eV": 1.03, "stable_charges": [1, -1], "transition_levels": [{"charges": "+1/-1", "above_valence_band_eV": 0.54, "below_conduction_band_eV": 0.49}], "formation_energy_with_fermi_level_at_valence_band_top_eV": {"+1": -0.54, "0": 0.47, "-1": 0.54}, "formation_energy_with_fermi_level_in_mid_gap_eV": -0.02, "growth_for_these_energies": {"favours_the_defect": "most", "chemical_potentials_from_elements_at_0_K_eV": {"P": -0.16, "Si": -1.5}, "in_equilibrium_with": ["the phases into which the crystal would decompose, in its place", "solid SiSe₂ (structure by analogy)", "solid P₂Se₇ (structure by analogy)", "solid P₂Se₃ (structure by analogy)"]}}, "ground_state": {"method": "r²SCAN+rVV10", "program": "our DFT code", "energy_above_hull_meV_per_atom": 49, "magnetic_order": "none"}, "notes_on_the_results": {"notes": ["Aligned by the mean electrostatic potential, HSE06's valence-band top lies 0.15 eV below r²SCAN+rVV10's, and its conduction-band bottom 0.18 eV above r²SCAN+rVV10's, whose gap is 0.69 eV with the supercell's settings. Unless it is said below, a deep level stays put while those edges move, so its depth changes by that edge's shift.", "The level (+1/−1) takes more than one electron at once (negative U), and there the charge 0 lies 0.48 eV higher.", "At a charge of +1, it has 4 Se at 2.22 Å, where Si had 4 Se at 2.28 Å. At a charge of −1, it has 3 Se at 2.28 to 2.31 Å, where Si had 4 Se at 2.28 Å (of which 1 Se is now 4.33 Å away), and lies 1.9 Å off the site.", "These energies put the crystal 49 meV per atom above its competing phases of other formulas, so it is taken as level with them, which narrows the chemical potentials' range or fixes them.", "The remaining notes are on the crystal's structure and ground state.", "At its size, the gap in r²SCAN+rVV10 is typically 20 to 40% too narrow, by our tests, and can be under half the real one."], "on_the_method": {"known_error": "Twenty donors' levels were 0.15 eV from measured ones on average, but the seven deeper than 0.1 eV were 0.4 off and the worst 1.4; formation energies were 0.5 eV off for Schottky and Frenkel pairs, nearly all in halides, and a like calculation of neutral oxygen vacancies was 0.8 eV off."}}, "run_times": {"this_property": ["Our DFT code, r²SCAN single point, 2 runs (13 atoms): 17 s (5×5×5 k-mesh) and 18 s (3×3×3 k-mesh) on 4 vCPUs (Intel Xeon Platinum 8259CL).", "Our DFT code, r²SCAN single point with band energies, 2 runs (13 atoms, 4×4×4 k-mesh): 17 s (bands at 21 k-points) and 30 s (bands at 34 k-points) on 4 vCPUs.", "Our DFT code, HSE06 single point (13 atoms, 4×4×4 k-mesh): 64 s on 16 vCPUs (AMD EPYC).", "Our DFT code, r²SCAN single point with band energies (13 atoms, 4×4×4 k-mesh, bands at 4 k-points): 14 s on 4 vCPUs (AMD EPYC).", "Our DFT code, r²SCAN DFPT Γ-point phonons, permittivity and Born charges with their ground state (13 atoms, 4×4×4 k-mesh, 6×6×6 k-mesh for the density and further k-points of its own for the field's response): 80 s on 16 vCPUs (AMD EPYC).", "pydefect, finite-size charge corrections, 15 runs: 2 to 3 s each on 4 vCPUs (AMD EPYC), summing to 34 s.", "Its runs, timed or not, include those on the perfect crystal, and any on an element, but not those behind its hull of competing phases."]}}